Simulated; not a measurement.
{"formula": "La2O2(SO4)", "space_group": "C2/c", "property": "lattice thermal conductivity", "of": {"temperature_K": 300}, "method": {"name": "the phonons' Boltzmann equation with three-phonon, four-phonon and isotope scattering, and wave-like tunnelling between branches, on forces from r²SCAN", "program": "The DFT code, phono3py 4.13 and FourPhonon 1.3, with our own scripts for the force constants", "known_error": "In our test of r²SCAN near 300 K on 44 crystals that are bonded in three dimensions, it lay typically 13% above single crystals' measured values and 50% above polycrystals', and one in ten was off by a factor of 2."}, "notes": ["The crystal is taken as perfectly ordered, and any mixing of its elements on one kind of site, as in a solid solution, would usually lower the conductivity, and greatly if their masses differ widely.", "The conductivity is a mean over directions, for the perfect lattice as it is at 0 K, whether or not that survives to this temperature.", "The force constants were fitted to the forces in 78 randomly displaced supercells, with Born charges found by perturbation theory with r²SCAN.", "The strongest bonds set the cubic forces' share, which says little of a loosely held atom.", "The carriers' medians are weighted by the heat that each mode carries, and that of the free path needn't be the product of the other two. These medians follow whichever modes still carry the heat, so more scattering can raise them.", "Branches are counted from the lowest at each wavevector.", "The phonons' mesh has 462 wavevectors, and a listed mode's share of the heat is that of all its equivalent wavevectors together. The modes nearest Γ also stand for the longer waves that the mesh misses, so their shares, and those of the lowest frequencies, depend on the mesh.", "Tunnelling between branches is in the conductivity, and is left out of the shares of the heat and of the medians.", "The grains' walls are taken to scatter every phonon. The values by axis within one grain have the bulk crystal's tunnelling.", "An element's sites are numbered in the order in which the structure lists them.", "Wavevectors q are in the reciprocal axes of the conventional cell.", "The remaining notes are on the crystal's structure and ground state.", "The gap in r²SCAN is typically 20 to 30% too narrow, by our tests."], "structure": {"cell": {"a": 14.409, "b": 4.288, "c": 8.389, "beta": 107.05}, "sites": [["La", "8f", 0.1673, 0.0057, 0.0836], ["S", "4e", 0, 0.442, 0.25], ["O", "8f", 0.001, 0.2387, 0.3941], ["O", "8f", 0.0888, 0.3657, 0.7931], ["O", "8f", 0.2473, 0.4869, 0.6236]], "relaxed_in": "r²SCAN", "starting_structure": "a calculated one from the Materials Project"}, "values": {"conductivity_W_per_m_K": 3.4, "conductivity_by_axis_W_per_m_K": {"a": 2.3, "b": 4.1, "c": 4.0}, "principal_conductivities_W_per_m_K": [2.1, 4.0, 4.1], "isotopically_pure_conductivity_W_per_m_K": 3.4, "conductivity_in_100_nm_grains_W_per_m_K": 2.7, "conductivity_by_axis_within_one_100_nm_grain_W_per_m_K": {"a": 1.8, "b": 3.2, "c": 3.3}, "frequency_below_which_heat_is_carried_in_100_nm_grains_cm-1": {"50%": 83, "90%": 364}, "percent_of_heat_by_the_lowest_three_branches_in_100_nm_grains": 52, "lattice_thermal_diffusivity_mm2_per_s": 1.6, "isochoric_heat_capacity_MJ_per_m3_K": 2.18, "heat_carriers": {"median_free_path_nm": 14, "median_speed_km_per_s": 2.5, "median_lifetime_ps": 5.9, "percent_of_heat_capacity_that_carries_half_the_heat": 1.6}, "frequency_below_which_heat_is_carried_cm-1": {"50%": 69, "90%": 348}, "percent_of_heat_by_frequency_cm-1": {"0 to 50": 33, "50 to 100": 36, "100 to 150": 10, "150 to 200": 5, "200 to 250": 2, "250 to 300": 1, "300 to 350": 3, "350 to 400": 3, "400 to 450": 3, "over 450": 4}, "percent_of_heat_by_branch": {"1": 16, "2": 22, "3": 22, "4": 5, "5": 4, "6": 2, "7 to 54": 29}, "modes_that_carry_the_most_heat": [{"branch": 3, "at": "q = (0, 1/11, 0)", "equivalent_wavevectors": 2, "frequency_cm-1": 39, "speed_km_per_s": 5.4, "lifetime_ps": 27, "percent_of_heat": 3.5}, {"branch": 3, "at": "q = (0, 1/11, 1/7)", "equivalent_wavevectors": 4, "frequency_cm-1": 52, "speed_km_per_s": 5.4, "lifetime_ps": 12, "percent_of_heat": 2.5}, {"branch": 3, "at": "q = (1/3, 0, 0)", "equivalent_wavevectors": 2, "frequency_cm-1": 43, "speed_km_per_s": 5.2, "lifetime_ps": 19, "percent_of_heat": 2.4}, {"branch": 2, "at": "q = (0, 1/11, 1/7)", "equivalent_wavevectors": 4, "frequency_cm-1": 27, "speed_km_per_s": 2.9, "lifetime_ps": 34, "percent_of_heat": 2.1}, {"branch": 3, "at": "q = (0, 0, 1/7)", "equivalent_wavevectors": 2, "frequency_cm-1": 33, "speed_km_per_s": 5.4, "lifetime_ps": 21, "percent_of_heat": 2.1}, {"branch": 1, "at": "q = (1/3, 0, −1/7)", "equivalent_wavevectors": 2, "frequency_cm-1": 22, "speed_km_per_s": 2.5, "lifetime_ps": 53, "percent_of_heat": 1.6}, {"branch": 1, "at": "q = (1/3, 1/11, 0)", "equivalent_wavevectors": 4, "frequency_cm-1": 27, "speed_km_per_s": 2.5, "lifetime_ps": 32, "percent_of_heat": 1.5}, {"branch": 2, "at": "q = (0, 1/11, 0)", "equivalent_wavevectors": 2, "frequency_cm-1": 24, "speed_km_per_s": 3.4, "lifetime_ps": 28, "percent_of_heat": 1.4}], "heat_capacity_weighted_anharmonic_linewidth_percent_of_frequency": 2.2, "cubic_forces_at_classical_thermal_displacements_percent_of_harmonic": 14, "four_phonon_percent_of_heat_carrying_phonons_scattering": 12, "tunnelling_percent_of_conductivity": 9}, "ground_state": {"method": "r²SCAN", "program": "dft", "energy_above_hull_meV_per_atom": 0, "magnetic_order": "none"}, "notes_on_the_results": {"notes": ["The direction of the lowest principal value lies 2° from the normal to b and c.", "The conductivity would be 18% higher without four-phonon scattering, and unchanged in the relaxation-time approximation.", "Our own correction for the longest sound waves, which phono3py's mesh samples poorly, gives 11% of the conductivity.", "Tunnelling isn't calculated again for the mean values without four-phonon scattering, with one isotope of each element and in grains, but is held at 0.31 W/(m K).", "By the fitted force constants, the lowest optical mode at Γ is 85 cm⁻¹, with 69% of its kinetic energy on La and 25% on O (11% on O1 and 11% on O2); and the lowest mode of the waves that double the cell, at the zone-boundary point q = (1, 0, 0), is 42 cm⁻¹, moving the atoms mostly along b, with 89% of its kinetic energy on La and 11% on O.", "A separate calculation of its harmonic spectrum, by frozen waves, found no imaginary mode at its own wavevectors."]}, "run_times": {"this_property": ["Drawing of randomly displaced supercells: 2 s on 4 vCPUs (AMD EPYC).", "r²SCAN single point, 68 runs: from 9 s (72 atoms, 4 k-points) to 30 s (90 atoms, 2×2×2 k-mesh) on 16 vCPUs, summing to 17 min.", "r²SCAN single point, 14 runs: from 26 s to 64 s (both of those: 90 atoms, 2 k-points) on 4 vCPUs (AMD EPYC), summing to 10 min.", "r²SCAN DFPT permittivity and Born charges with their ground state (18 atoms, 36 k-points, further k-points of its own for the field's response): 12 s on 16 vCPUs (AMD EPYC).", "phono3py and FourPhonon, phonon Boltzmann transport with three-phonon scattering and randomly sampled four-phonon processes, after a fit of force constants to given forces (18 atoms, 462 three-phonon q-points): 7.1 min on 16 vCPUs (AMD EPYC).", "Together these used 7.2 vCPU-hours."]}}